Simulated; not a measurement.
{"formula": "RbPbAsO4", "space_group": "P2_1/m", "property": "band gap", "method": {"name": "HSE06, without phonons or spin–orbit coupling, but for the values that name the coupling", "program": "dft", "known_error": "In our tests on 56 compounds of Tl, Pb or Bi, HSE06 without spin–orbit coupling missed the measured gap by 0.5 eV on average, and was usually too wide."}, "notes": ["HSE06's band edges were sought on its k-mesh, at points where the ground state's bands lie at or near their edges, and where its own levels pointed to a narrower gap. So a place that symmetry doesn't fix is usually taken from those bands, and is only rough.", "The change that spin–orbit coupling makes to the gap is from HSE06 made self-consistent with it.", "In our tests on 16 gaps under 4 eV, HSE06 with the coupling was 0.2 eV narrower than measured on average, and it can be 1 eV narrower in an ionic crystal.", "Coordinates of k are in the reciprocal axes of the conventional cell."], "values": {"band_gap_eV": 4.64, "gap_type": "direct", "valence_top_at": "near k = (0.5, 0.34, −0.5)", "conduction_bottom_at": "near k = (0.5, 0.34, −0.5)", "least_direct_gap_eV": 4.64, "band_gap_with_spin_orbit_eV": 4.45, "least_direct_gap_with_spin_orbit_eV": 4.45}, "structure": {"cell": {"a": 6.335, "b": 5.948, "c": 7.918, "beta": 113.87}, "sites": [["Rb", "2e", 0.1819, 0.25, 0.4527], ["Pb", "2e", 0.305, 0.25, 0.0185], ["As", "2e", 0.7669, 0.25, 0.7997], ["O", "2e", 0.938, 0.25, 0.6842], ["O", "2e", 0.9451, 0.25, 0.0306], ["O", "4f", 0.4064, 0.5197, 0.2486]], "relaxed_in": "r²SCAN", "starting_structure": "a calculated one from the Alexandria database"}, "ground_state": {"method": "r²SCAN", "program": "dft", "energy_above_hull_meV_per_atom": 0, "band_gap_eV": 3.91, "band_gap_with_spin_orbit_eV": 3.71, "magnetic_order": "none"}, "notes_on_the_results": {"notes": ["The valence bands are as high at a point near k = (0.52, 0.36, −0.09), to within 0.01 eV."]}, "run_times": {"this_property": ["HSE06 single point with band energies, 2 runs (14 atoms): 9 s (20 k-points, bands at 4 k-points) and 12 s (24 k-points, bands at 6 k-points) on 16 vCPUs.", "HSE06+SOC single point with band energies (14 atoms, 20 k-points, bands at 4 k-points): 85 s on 16 vCPUs (AMD EPYC).", "Together these used 28 vCPU-minutes."]}}